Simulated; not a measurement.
{"formula": "Y8Ti", "space_group": "I4/mmm", "property": "magnetic moments under pressure", "method": {"name": "r²SCAN, from cells of slightly less and more volume with the shape and atoms relaxed, at 0 K", "program": "dft", "known_error": "In our tests of r²SCAN on three strongly magnetic metals, the net moment's fall with pressure was within 12% of the measured one in two of them, but three times too small in YFe₂, and in 29 crystals whose d ln m/d ln V was 1 or more, another meta-GGA found no magnetic order in half, and typically differed by a factor of two in the rest."}, "notes": ["The remaining notes are on the crystal's structure and ground state.", "r²SCAN can give a metal moments that are too large, or that the real one lacks, and can choose the wrong order."], "caution": "The crystal's structure or ground state is in some doubt; see the notes after the results.", "structure": {"cell": {"a": 10.682, "c": 4.98}, "sites": [["Y", "8h", 0.3395, 0.3395, 0], ["Y", "8i", 0.3297, 0, 0], ["Ti", "2a", 0, 0, 0]], "relaxed_in": "r²SCAN", "starting_structure": "a guess, made by putting other elements into a known structure and scaling its cell"}, "values": {"log_moment_slope_with_log_volume": 2.31, "hydrostatic_bulk_modulus_GPa": 38.2}, "ground_state": {"method": "r²SCAN", "program": "dft", "energy_above_hull_meV_per_atom": 145, "magnetic_order": "antiferromagnetic"}, "notes_on_the_results": {"notes": ["With 2% less and more volume (steps of 0.02 in ln V), and the shape and atoms relaxed, in the same magnetic order, the pressure changes by +0.78 and −0.75 GPa, which is a bulk modulus of 38.2 GPa. Each 1% of volume changes a by 0.40% and c by 0.19%.", "The integral of the spin density's size, which is 0.68 μB per atom, changes by −4.85% when squeezed and by +4.38% when stretched, so d ln m/d ln V is 2.31.", "The remaining notes are on the crystal's structure and ground state.", "A non-collinear magnetic order, of which none was calculated, is likely to be lower.", "In its magnetic order, a distortion strains the crystal by up to 0.7% and shifts atoms by up to 0.01 Å, which is averaged out in the structure that is given."]}, "run_times": {"this_property": ["r²SCAN relaxation in a fixed cell, 7 runs (18 atoms, 175 k-points, spin-polarised): from 84 s (2 steps) to 3.2 min (3 steps) on 16 vCPUs, summing to 14 min."]}}